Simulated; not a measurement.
{"subject": "Diffusion of one Co adatom on one layer of pseudomorphic Re on Ru(0001)", "series": ["Adatoms on one layer of pseudomorphic Re on Ru(0001), in which the adatom changes", "Co adatoms on Ru(0001), with a pseudomorphic cap beneath them, in which the cap changes"], "substrate": "The cell has Re₁₆Ru₄₈ and one adatom, in 10.79 × 10.79 Å at 60°, and is 21.9 Å high. It was cut from the hcp crystal (a = 2.697 Å in r²SCAN+rVV10, and r²SCAN+rVV10's c/a of 1.577), with close-packed rows along x, and its lowest 32 atoms are held. The added element's arrangement is a chosen model, begun on the sites that continue the metal's own stacking, and wasn't compared with others, such as mixed, clustered or misfitted ones. The clean slab was relaxed in each semilocal method, also from one random shake, which found nothing lower by over 0.02 eV. No other reconstruction was tried, whatever the real face does.", "method": {"r²SCAN+rVV10": "Plane-wave PAW in the DFT code, with a cutoff of 510 eV (the middle of a smooth one), 3 × 3 k-points centred on Γ, Gaussian smearing of 0.15 eV extrapolated to zero, and a dipole correction. Spin is collinear, with a free moment. Each site and saddle is converged to 0.03 eV/Å on DFT's own forces, and each saddle's DFT curvature along its path is negative or nearly zero, unless a doubt says otherwise. Forces had an SCF tolerance of 1e-6 eV an atom, which is looser than the default. Each energy had the default, and the program's search for lower electronic states.", "PBEsol": "Converged in the same way at its own lattice constant (-0.2%), with a cutoff of 420 eV. Its points began at r²SCAN+rVV10's, and it had no search of its own for other sites or paths.", "RPBE": "Converged in the same way at its own lattice constant (+1.4%), with a cutoff of 420 eV. Its points began at r²SCAN+rVV10's, and it had no search of its own for other sites or paths.", "search": "The learned potential PET-OMat-S v1.0.0, corrected to this case's 11 r²SCAN+rVV10 points, proposed the structures. From 6 unlike places it found 2 sites and traced 2 paths between sites, and 4 exchanges with one surface atom, of which DFT followed the lowest if it came within about 0.6 eV of the hops. Every energy here is DFT's, but which sites a saddle joins, and the stability of each point in other directions, rest on that corrected potential. An exchange that DFT didn't follow can still end far below the adatom's lowest site.", "left_out": "The energies have no zero-point or thermal part, and no spin–orbit coupling. The cell is neutral, and the surface has no defects but those named."}, "known_errors": ["No measurement on a strained, capped, alloyed or partly covered metal was compared. Against 87 measured barriers on flat faces, mostly of metals, r²SCAN+rVV10's median error is 26% (0.08 eV), more often too high than too low, which misses our mark of 20%. Between cases that share an adatom or a substrate and differ by over 0.1 eV, it has the right order in 169 of 186 pairs, with a mean error of 47% of the mean difference. The measurements have errors too, and those of different laboratories sometimes differ severalfold. On the 67 that all three have, the median errors are 25% in r²SCAN+rVV10, 26% in PBEsol and 19% in RPBE.", "Against 26 measured adsorption energies of metal atoms, nearly all on metals, r²SCAN+rVV10's median error is 26% (0.53 eV; always guessing the measured median gives 15%), and it binds too strongly in 21. That misses our mark of 10%.", "A harder search from other starts, begun on another potential, was made for 24 random cases of this sort. It changed none of 31 barriers by over 0.03 eV, and 2 more had a value in only one of the searches. Rearranged structures are only met by chance, and it met one over 0.1 eV below the usual search's lowest in 1 of those cases. In one its lowest site was 1.6 eV (20%) higher.", "In 15 random cases on flat metals, two more layers with a finer k-mesh and more vacuum changed barriers by a mean of 0.01 eV (2% of their mean size) and at most 0.03 eV, and adsorption energies by a mean of 0.04 eV (1% or less of their mean size) and at most 0.14 eV. In 1 case the larger cell gave no barrier. In one more the two cells' lowest sites were unlike structures, 2.8 eV apart.", "In 11 random cases on flat metals, a wider cell changed barriers by a mean of 0.01 eV (3% of their mean size) and at most 0.07 eV, and adsorption energies by a mean of 0.04 eV (1% of their mean size) and at most 0.11 eV. In one more the two cells' lowest sites were unlike structures, 1.1 eV apart."], "meanings": "An adsorption energy is from the clean slab and the free atom, and is negative where the atom binds. A barrier for hopping is the highest saddle on the lowest route that was found from the adatom's lowest site to a copy of it, less that site's energy. A structure counts as rearranged, and not as a site, if an atom of the slab has left its place, or if the adatom lies over 2 Å below where it would touch the slab from above (by covalent radii).", "energies_eV": {"barrier for hopping, in the easiest direction": {"r²SCAN+rVV10": 0.208, "PBEsol": 0.34, "RPBE": 0.277}, "adsorption energy": {"r²SCAN+rVV10": -4.349, "PBEsol": -5.184, "RPBE": -3.958}}, "agreement_between_methods": ["The barrier for hopping spans 0.132 eV among these 3 methods, or 48% of their mean size.", "The adsorption energy spans 1.226 eV among these 3 methods, or 27% of their mean size.", "They agree on the sign of each energy that more than one of them gives."], "rates_per_second": {"about": "At 25, 100, 250 and 400 °C, for crossing one copy of that saddle from the site that its barrier counts from, by transition-state theory with no tunnelling or recrossing. Every method takes r²SCAN+rVV10's prefactors, which treat the adatom alone, on a held slab, as a quantum harmonic oscillator. The prefactors haven't been checked against measurements, and an error of 0.1 eV in a barrier changes a rate 49-fold at 25 °C and 5.6-fold at 400 °C.", "hopping, in the easiest direction": {"prefactor": "2.8e12, 2.8e12, 2.8e12, 2.8e12 (from vibrations of 3.3, 3.3 and 6.0 THz at the site, and 3.9 and 6.1 THz across the saddle)", "r²SCAN+rVV10": "8.5e8, 4.3e9, 2.8e10, 7.7e10", "PBEsol": "5.0e6, 7.1e7, 1.5e9, 7.9e9", "RPBE": "5.8e7, 5.1e8, 6.0e9, 2.3e10", "fastest_over_slowest": "1.7e2, 61, 19, 9.7"}}, "routes_in_r²SCAN+rVV10": {"barrier for hopping, in the easiest direction": "Routes of this height span the whole plane. On the corrected potential one of them has 2 moves, of 1.5 and 1.6 Å, and advances by (1.4, 2.3) Å."}, "sites_and_saddles_in_r²SCAN+rVV10": {"lowest site": {"place": "an hcp hollow (above an atom of the second layer)", "nearest_neighbours_A": "3 Re at 2.45", "height_over_the_clean_slab's_outermost_atom_A": 1.88, "most_displaced_atom_of_the_slab": "Re, by 0.05 Å", "adatom's_Bader_charge_e": 0.12, "adatom's_Hirshfeld_moment_muB": 2.07, "cell's_moment_muB": 2.95, "change_in_the_work_function_eV": -0.6, "atoms_around_the_adatom_A": "Co 0.00 0.00 0.00; Re 1.38 -0.80 -1.86; Re -1.39 -0.80 -1.86; Re 0.00 1.60 -1.86; Re 0.00 -3.11 -1.87; Re 2.70 1.56 -1.87; Re -2.70 1.56 -1.87; Ru 0.00 0.00 -3.95"}, "saddle of the hop": {"energy_over_the_lowest_site_eV": 0.208, "place": "0.2 Å from a bridge", "nearest_neighbours_A": "2 Re at 2.41, 1 Re at 2.86", "height_over_the_clean_slab's_outermost_atom_A": 1.96, "most_displaced_atom_of_the_slab": "Re, by 0.06 Å", "adatom's_Bader_charge_e": 0.17, "adatom's_Hirshfeld_moment_muB": 2.09, "cell's_moment_muB": 2.53, "change_in_the_work_function_eV": -0.64, "adatom's_rough_share_of_the_motion_along_the_path": 0.98, "atoms_around_the_adatom_A": "Co 0.00 0.00 0.00; Re 1.40 0.18 -1.95; Re -1.40 0.18 -1.96; Re 0.00 -2.13 -1.90; Re -0.01 2.50 -1.93; Re -2.70 -2.16 -1.97; Re 2.70 -2.16 -1.97; Ru 0.00 0.96 -4.04; Re 2.70 2.53 -1.96; Re -2.71 2.53 -1.96"}, "other site 1": {"energy_over_the_lowest_site_eV": 0.163, "place": "an fcc hollow (above no atom of the second layer)", "nearest_neighbours_A": "2 Re at 2.50, 1 Re at 2.51", "height_over_the_clean_slab's_outermost_atom_A": 1.97, "most_displaced_atom_of_the_slab": "Re, by 0.04 Å", "adatom's_Bader_charge_e": 0.17, "adatom's_Hirshfeld_moment_muB": 2.08, "cell's_moment_muB": 2.41, "change_in_the_work_function_eV": -0.63, "atoms_around_the_adatom_A": "Co 0.00 0.00 0.00; Re -1.36 0.80 -1.94; Re 0.01 -1.58 -1.94; Re 1.38 0.80 -1.94; Re -2.68 -1.55 -1.97; Re 0.01 3.12 -1.97; Re 2.71 -1.55 -1.97"}}, "clean_surface": {"work_function_eV": {"r²SCAN+rVV10": 5.5, "PBEsol": 5.44, "RPBE": 5.15}, "top_layer's_d_band_centre_from_the_Fermi_level_eV": {"r²SCAN+rVV10": {"Re": -0.79}}}, "free_atom": {"moment_muB": {"r²SCAN+rVV10": 3.0, "PBEsol": 3.0, "RPBE": 3.0}}, "run_times": ["r²SCAN+rVV10 relaxation of a bulk metal in the DFT code (2 atoms): 12 s on 8 vCPUs (AMD EPYC).", "r²SCAN+rVV10 relaxation of a clean slab (64 atoms): 336 s on 16 vCPUs (AMD EPYC).", "search for sites and paths on the learned potential PET-OMat-S v1.0.0 (65 atoms): 80 s on 8 vCPUs (Intel Xeon).", "r²SCAN+rVV10 single points that steer the search in the DFT code, 2 runs (65 atoms): 510 to 704 s each on 16 vCPUs (AMD EPYC 9755).", "search for sites and paths on the learned potential PET-OMat-S v1.0.0, corrected to the DFT points so far, 2 runs (65 atoms): 101 to 134 s each on 8 vCPUs (AMD EPYC, Intel Xeon).", "r²SCAN+rVV10 points that settle a minimum, and its search for lower states, in the DFT code, 2 runs (65 atoms): 1,404 to 3,378 s each on 16 vCPUs (AMD EPYC, Intel Xeon).", "r²SCAN+rVV10 points that settle a saddle, and its search for lower states, in the DFT code (65 atoms): 1,711 s on 16 vCPUs (AMD EPYC).", "r²SCAN+rVV10 single point of a clean slab, with the search for lower states, in the DFT code (64 atoms): 739 s on 16 vCPUs (AMD EPYC 9755).", "r²SCAN+rVV10 states of a free atom in the DFT code (1 atoms): 152 s on 8 vCPUs (AMD EPYC).", "r²SCAN+rVV10 single points for the adatom's vibrations in the DFT code, 2 runs (65 atoms): 892 to 1,013 s each on 16 vCPUs (AMD EPYC).", "PBEsol relaxation of a bulk metal in the DFT code (2 atoms): 8 s on 8 vCPUs (AMD EPYC).", "PBEsol relaxation of a clean slab, 2 runs (64 atoms): 15 to 173 s each on 16 vCPUs (AMD EPYC).", "PBEsol single point of a clean slab, with the search for lower states, in the DFT code (64 atoms): 188 s on 16 vCPUs (AMD EPYC).", "PBEsol states of a free atom in the DFT code (1 atoms): 26 s on 8 vCPUs (AMD EPYC).", "PBEsol points that settle a minimum, and its search for lower states, in the DFT code, 2 runs (65 atoms): 235 to 327 s each on 16 vCPUs (AMD EPYC, Intel Xeon).", "PBEsol points that settle a saddle, and its search for lower states, in the DFT code (65 atoms): 321 s on 16 vCPUs (AMD EPYC).", "RPBE relaxation of a bulk metal in the DFT code (2 atoms): 8 s on 8 vCPUs (AMD EPYC).", "RPBE relaxation of a clean slab, 2 runs (64 atoms): 19 to 204 s each on 16 vCPUs (AMD EPYC).", "RPBE single point of a clean slab, with the search for lower states, in the DFT code (64 atoms): 184 s on 16 vCPUs (AMD EPYC).", "RPBE states of a free atom in the DFT code (1 atoms): 30 s on 8 vCPUs (AMD EPYC).", "RPBE points that settle a minimum, and its search for lower states, in the DFT code, 2 runs (65 atoms): 843 to 1,053 s each on 16 vCPUs (Intel Xeon).", "RPBE points that settle a saddle, and its search for lower states, in the DFT code (65 atoms): 374 s on 16 vCPUs (AMD EPYC)."]}